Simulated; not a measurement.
{"formula": "Hf2AgC", "space_group": "Cmcm", "property": "plasma frequency and Fermi velocity", "method": {"name": "r²SCAN", "program": "The DFT code and BoltzTraP2 26.3.1", "known_error": "In our tests on 28 metals, its plasma frequencies missed the measured ones by 13% in the median and were mostly too high, most of all in the magnets Fe and FeSn, at 1.7 and 2.6 times the measured."}, "notes": ["BoltzTraP2 interpolated the bands from 1850 irreducible k-points. The sums over the Fermi surface are at 300 K, without spin–orbit coupling. The plasma frequency is Drude's, unscreened. All electrons are taken to have one mean free path λ, which isn't calculated. Correlations that make electrons heavier are left out."], "values": {"plasma_frequency_eV": 3.09, "rms_fermi_velocity_1e5_m_per_s": 3.46, "resistivity_times_mean_free_path_1e-16_ohm_m2": 20.0, "lowest_plasma_frequency_eV": 2.34, "highest_plasma_frequency_eV": 3.59, "resistivity_times_mean_free_path_along_best_axis_1e-16_ohm_m2": 16.4, "resistivity_times_mean_free_path_along_worst_axis_1e-16_ohm_m2": 34.2}, "structure": {"cell": {"a": 3.228, "b": 17.372, "c": 4.624}, "sites": [["Hf", "4c", 0, 0.1079, 0.25], ["Hf", "4c", 0, 0.2894, 0.25], ["Ag", "4c", 0, 0.4569, 0.25], ["C", "4c", 0, 0.6973, 0.25]], "relaxed_in": "r²SCAN", "starting_structure": "a calculated one from the Alexandria database"}, "ground_state": {"method": "r²SCAN", "program": "dft", "energy_above_hull_meV_per_atom": 30, "magnetic_order": "none"}, "notes_on_the_results": {"notes": ["The plasma frequency is 3.59 eV along a, 3.20 along c and 2.34 along b, with a root mean square of 3.09. On their own k-mesh, these sums have 0.50 states per eV and atom at the Fermi level.", "The resistivity times λ is 16.4 × 10⁻¹⁶ Ω m² along c, 16.7 along a and 34.2 along b, with a harmonic mean of 20.0."]}, "run_times": {"this_property": ["r²SCAN single point with band energies (8 atoms, 384 k-points, bands at 108 k-points): 21 s on 4 vCPUs (AMD EPYC).", "r²SCAN single point with band energies, 6 runs (8 atoms, 384 k-points): from 13 s (bands at 320 k-points) to 28 s (bands at 1,850 k-points) on 16 vCPUs (AMD EPYC), summing to 1.7 min.", "BoltzTraP2, band interpolation and Boltzmann transport, 4 runs (8 atoms, 6 bands): from 5 s (108 irreducible k-points) to 28 s (1,850 irreducible k-points) on 4 vCPUs (AMD EPYC), summing to 47 s.", "Together these used 32 vCPU-minutes."]}}